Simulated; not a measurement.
{"formula": "Ca3Ni4Sn2", "space_group": "C2/m", "property": "Bader charges", "method": {"name": "r²SCAN, with Bader's analysis of the density", "program": "our DFT code", "known_error": "In our tests on over 100 crystals, our DFT code's and VASP's mean charges of an element differed by 0.01 e in the median, and by about 0.3 e at most, in perchlorates, where our DFT code's match a calculation with all the electrons."}, "notes": ["Sites are numbered by element in the order of the structure's list, and are given only where an element's atoms differ by 0.05 e or more.", "A Bader charge is not an oxidation state: in a salt it's usually smaller, and in an alloy it also counts how the atoms share the space.", "Our own script averages the atoms' charges, and gives any maximum of the density on a bond between two like atoms of a non-metal or metalloid to those atoms.", "Electrons between the atoms, as in an electride, count as an atom's unless the density has a maximum there.", "The values leave out spin–orbit coupling."], "values": {"mean_charges_e": {"Ca": 1.35, "Ni": -0.74, "Sn": -0.54}, "charges_of_unlike_sites_e": {"Ca1": 1.4, "Ca2": 1.33, "Ni1": -0.85, "Ni2": -0.64}, "mean_basin_volumes_Å3": {"Ca": 14.7, "Ni": 20.3, "Sn": 28.7}}, "structure": {"cell": {"a": 10.337, "b": 4.298, "c": 8.341, "beta": 100.11}, "sites": [["Ca", "2a", 0, 0, 0], ["Ca", "4i", 0.374, 0, 0.6168], ["Ni", "4i", 0.0828, 0, 0.6291], ["Ni", "4i", 0.2554, 0, 0.917], ["Sn", "4i", 0.3226, 0, 0.224]], "relaxed_in": "r²SCAN", "starting_structure": "a calculated one from the Alexandria database"}, "ground_state": {"method": "r²SCAN", "program": "our DFT code", "energy_above_hull_meV_per_atom": 73, "magnetic_order": "none"}, "run_times": {"this_property": ["Our DFT code, r²SCAN single point with Bader charges (9 atoms, 480 k-points): 19 s on 16 vCPUs (AMD EPYC)."]}}